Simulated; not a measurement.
{"formula": "Ho6Zn23", "space_group": "Fm-3m", "property": "plasma frequency and Fermi velocity", "method": {"name": "r²SCAN", "program": "Our DFT code and BoltzTraP2 26.3.1", "known_error": "In our tests on 28 metals, its plasma frequencies missed the measured ones by 13% in the median and were mostly too high, most of all in the magnets Fe and FeSn, at 1.7 and 2.6 times the measured."}, "notes": ["BoltzTraP2 interpolated the bands from 752 irreducible k-points. The sums over the Fermi surface are at 300 K, without spin–orbit coupling. The plasma frequency is Drude's, unscreened. All electrons are taken to have one mean free path λ, which isn't calculated. Correlations that make electrons heavier are left out.", "The remaining notes are on the crystal's structure and ground state.", "Ho is calculated as trivalent, with its 4f electrons held in the core, so their moment and levels are left out. Its PAW file is pslibrary's, regenerated with an added f projector that was set by agreement with VASP."], "structure": {"cell": {"a": 12.497}, "sites": [["Ho", "24e", 0.293, 0, 0], ["Zn", "4a", 0, 0, 0], ["Zn", "24d", 0, 0.25, 0.25], ["Zn", "32f", 0.1233, 0.1233, 0.1233], ["Zn", "32f", 0.3281, 0.3281, 0.3281]], "relaxed_in": "r²SCAN", "starting_structure": "a calculated one from the Materials Project"}, "values": {"plasma_frequency_eV": 3.35, "rms_fermi_velocity_1e5_m_per_s": 4.88, "resistivity_times_mean_free_path_1e-16_ohm_m2": 22.9}, "ground_state": {"method": "r²SCAN", "program": "our DFT code", "energy_above_hull_meV_per_atom": 17, "magnetic_order_without_4f_moments": "none"}, "notes_on_the_results": {"notes": ["On their own k-mesh, these sums have 0.30 states per eV and atom at the Fermi level."]}, "run_times": {"this_property": ["Our DFT code, r²SCAN single point with band energies, 11 runs (29 atoms, 5×5×5 k-mesh): from 13 s (bands at 22 k-points) to 2.0 min (bands at 752 k-points) on 16 vCPUs (AMD EPYC), summing to 10 min.", "BoltzTraP2, band interpolation and Boltzmann transport, 6 runs (29 atoms): from 2 s (8 bands, 16 irreducible k-points) to 12 s (8 bands, 752 irreducible k-points) on 4 vCPUs (Intel Xeon), summing to 26 s.", "Together these used 2.8 vCPU-hours."]}}